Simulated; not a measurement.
{"formula": "RbSH·H2O", "space_group": "Cmc2_1", "property": "relaxed structure and formation energy", "method": {"name": "r²SCAN+rVV10", "program": "dft", "known_error": "On layered crystals in our tests, it missed measured formation enthalpies by 0.08 eV per atom and volumes by 1.9% on average. Its competing phases and elements may have used any of our builds. Put on one zero, their energies agreed within 0.13 meV per atom in nine of ten, but about one magnetic run in fifty ended in another state."}, "notes": ["The hull is built from a list of measured and predicted phases of these elements, in the same method. Most of those were relaxed by a learned potential and then loosely by DFT, which in a few left the potential's cell as it was.", "The formation energy leaves out zero-point energy, which matters with so much hydrogen.", "A label such as H1 counts that element's sites, in the structure's order.", "Our list of phases has no other structure of this formula, so none was compared.", "The gap in r²SCAN+rVV10 is typically 20 to 30% too narrow, by our tests."], "caution": "Some of these results are doubtful; see the notes after them.", "values": {"formation_energy_eV_per_atom": -0.983, "energy_above_hull_meV_per_atom": 14, "cohesive_energy_eV_per_atom": 3.28, "band_gap_eV": 4.17, "gap_is_direct": true, "least_direct_gap_eV": 4.17, "density_g_per_cm3": 2.37, "volume_Å3_per_atom": 15.96, "magnetic_order": "none", "dimensions_of_bonding": 3, "is_polar": true, "nearest_neighbours_Å": {"O–H": 0.99, "H–S": 1.34, "Rb–O": 3.01}, "neighbours": {"Rb": "3 O (1 at 3.01 and 2 at 3.08 Å) and 5 S (2 at 3.44, 1 at 3.59 and 2 at 3.80 Å) [1 more O at 3.80 Å]", "O": "2 H at 0.99 Å (102° apart) and 3 Rb (1 at 3.01 and 2 at 3.08 Å)", "H1": "1 S at 1.34 Å, facing 1 S at 2.49 Å (S–H···S 135°)", "H2": "1 O at 0.99 Å, facing 1 S at 2.15 Å (O–H···S 179°)", "S": "1 H at 1.34 Å and 5 Rb (2 at 3.44, 1 at 3.59 and 2 at 3.80 Å)"}, "lowest_mixture_of_other_formulas": [{"formula": "H2O", "space_group": "R-3", "share_of_atoms": 0.5, "formation_energy_eV_per_atom": -1.067, "structure_is_from": "the Materials Project"}, {"formula": "RbSH", "space_group": "I4/m", "share_of_atoms": 0.5, "formation_energy_eV_per_atom": -0.928, "structure_is_by_analogy": true}], "energy_above_that_mixture_meV_per_atom": 14}, "structure": {"cell": {"a": 4.852, "b": 11.721, "c": 6.735}, "sites": [["Rb", "4a", 0, 0.1498, 0], ["O", "4a", 0, 0.1925, 0.4404], ["H", "4a", 0, 0.4294, 0.2984], ["H", "8b", 0.158, 0.1471, 0.4893], ["S", "4a", 0, 0.45, 0.1021]], "relaxed_in": "r²SCAN+rVV10", "before_relaxation": {"source": "a calculated one, made by putting other elements into a structure from the Materials Project or the Crystallography Open Database and relaxing it with the learned potential PET-OMat", "space_group": "Cmc2_1", "cell": {"a": 4.909, "b": 12.418, "c": 6.917}, "sites": [["Rb", "4a", 0, 0.1417, 0], ["O", "4a", 0, 0.2057, 0.4263], ["H", "4a", 0, 0.4269, 0.2189], ["H", "8b", 0.1591, 0.1586, 0.4616], ["S", "4a", 0, 0.4417, 0.0252]]}}, "notes_on_the_results": {"notes": ["DFT reaches this structure both by itself and after a learned potential has taken the relaxation's first steps. No distortion of lower symmetry was looked for, except any that an order of spins or orbitals brings, so the crystal may be unstable against one.", "The crystal's relaxation moved far from the starting structure.", "The formation energy is relative to bcc Rb, O₂ molecules, H₂ molecules and orthorhombic S₈.", "No moments survive from a start with parallel spins.", "The band gap is direct, at Γ."]}, "run_times": {"relaxation_and_ground_state": ["r²SCAN+rVV10 single point, 3 runs (12 atoms): from 8 s (240 k-points) to 14 s (48 k-points, spin-polarised) on 4 vCPUs, summing to 36 s.", "r²SCAN+rVV10 relaxation, 3 runs (12 atoms): from 12 s (48 k-points, 9 steps) to 18 s (36 k-points, 7 steps) on 4 vCPUs, summing to 48 s.", "r²SCAN+rVV10 single point with band energies (12 atoms, 48 k-points, bands at 76 k-points): 7 s on 16 vCPUs (Intel Xeon).", "r²SCAN+rVV10 single point with band energies (12 atoms, 48 k-points, bands at 4 k-points): 6 s on 4 vCPUs (AMD EPYC).", "Together these used 7.9 vCPU-minutes."]}}